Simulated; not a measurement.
{"formula": "La3CuZn2", "space_group": "Cmmm", "property": "orbital make-up of the electronic states", "method": {"name": "r²SCAN, with Löwdin's projections of the states", "program": "our DFT code", "known_error": "In our tests on 61 crystals, our DFT code and VASP agreed within 0.05 eV on a centre and 1 point on a share nine times in ten, but another choice of orbitals often changes a share by 10 to 60% of itself, and typically moves a centre by 0.1 eV, or by 0.3 for an early metal's d and 0.7 for a metal's p."}, "notes": ["Our DFT code projects the states on free atoms' orbitals, made orthogonal by Löwdin's method, and our own script averages over energy, so counts and shares are approximate.", "A shell's centre is the mean energy of the middle 80% of its filled states, over all its element's atoms, and its marks are the means around their 10% and 90% points. Its count includes its share of the bonds, so a formally empty shell has one too.", "In our tests against measurement (in arXiv:1505.05245 and arXiv:2007.11150), r²SCAN put the d states of Zn and Cd 1.6 to 3.2 eV too high.", "Energies are from the Fermi level, and states are counted down to −12 eV, or −17 for La 5d and Zn 3d. A shell may have gaps between its marks, so its centre is a mean and needn't be a level. Weight in a distant band can pull a mark far out, and the centre too.", "Densities of states are of both spins, and are converged to about 5%, except beside narrow peaks and in dips. Those at the Fermi level are averaged over about 0.1 eV, so beside a steep edge they take in its tail.", "The rest of the states lies in shells that aren't named, such as most elements' outer s, or in no orbital, as between the atoms. Most metals' empty p shells aren't projected on, so their neighbours' counts and shares take in part of that weight.", "The d shell of La is wide enough to take in part of the neighbours' states, so its weight in the filled states and at the Fermi level can be too high.", "The f shell of La is empty in the free atom, so its count is mixed in from other states, and its weight in the filled states and at the Fermi level depends much on the projection."], "structure": {"cell": {"a": 5.262, "b": 15.736, "c": 3.716}, "sites": [["La", "2a", 0, 0, 0], ["La", "4i", 0, 0.3402, 0], ["Cu", "2c", 0.5, 0, 0.5], ["Zn", "4j", 0, 0.1756, 0.5]], "relaxed_in": "r²SCAN", "starting_structure": "a calculated one from the Alexandria database"}, "values": {"filled_shells": {"La 5d": {"electrons_per_atom": 2.6, "centre_eV": -1.69, "lower_mark_eV": -4.2, "upper_mark_eV": -0.2}, "La 4f": {"electrons_per_atom": 0.2, "centre_eV": -1.13, "lower_mark_eV": -3.6, "upper_mark_eV": -0.2}, "Cu 3d": {"electrons_per_atom": 9.7, "centre_eV": -3.03, "lower_mark_eV": -3.2, "upper_mark_eV": -2.8}, "Zn 3d": {"electrons_per_atom": 9.9, "centre_eV": -7.19, "lower_mark_eV": -7.3, "upper_mark_eV": -7.1}}, "states_at_the_fermi_level_per_eV_per_atom": 0.89, "mean_states_per_eV_per_atom_in_ranges_from_the_fermi_level": {"−1.5 to 0 eV": 0.77, "−0.3 to 0 eV": 0.76, "0 to 0.3 eV": 1.05, "0 to 1.5 eV": 1.08}, "shares_at_the_fermi_level_percent": {"La 5d": 75, "La 4f": 6, "Cu 3d": 3, "Zn 3d": 1, "the rest": 14}, "states_at_the_fermi_level_per_eV_per_atom_of_its_element": {"La 5d": 1.33, "La 4f": 0.11, "Cu 3d": 0.18, "Zn 3d": 0.02}}, "ground_state": {"method": "r²SCAN", "program": "our DFT code", "energy_above_hull_meV_per_atom": 19, "magnetic_order": "none"}, "notes_on_the_results": {"notes": ["Within 1.5 eV of the Fermi level the density of states, per eV and atom and averaged over about 0.1 eV, is highest (1.84) at +1.25 eV. Within 1.5 eV of the Fermi level it is lowest (0.40) at +0.80 eV."]}, "run_times": {"this_property": ["Our DFT code, r²SCAN single point with density of states (6 atoms, 490 k-points, 3,042-point k-mesh for the density of states): 21 s on 16 vCPUs (AMD EPYC)."]}}